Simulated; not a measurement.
{"formula": "La6PtP2Se3", "space_group": "C2/m", "property": "plasma frequency and Fermi velocity", "method": {"name": "r²SCAN+rVV10", "program": "The DFT code and BoltzTraP2 26.3.1", "known_error": "In our tests on 28 metals, its plasma frequencies missed the measured ones by 13% in the median and were mostly too high, most of all in the magnets Fe and FeSn, at 1.7 and 2.6 times the measured."}, "notes": ["BoltzTraP2 interpolated the bands from 3692 irreducible k-points. The sums over the Fermi surface are at 300 K, without spin–orbit coupling. The plasma frequency is Drude's, unscreened. All electrons are taken to have one mean free path λ, which isn't calculated. Correlations that make electrons heavier are left out.", "These are the figures of the magnetic order that is given, and can change much with that order."], "caution": "The crystal's structure or ground state is in some doubt; see the notes after the results.", "values": {"plasma_frequency_eV": 2.19, "rms_fermi_velocity_1e5_m_per_s": 3.16, "resistivity_times_mean_free_path_1e-16_ohm_m2": 35.9, "lowest_plasma_frequency_eV": 1.61, "highest_plasma_frequency_eV": 2.5, "resistivity_times_mean_free_path_along_best_axis_1e-16_ohm_m2": 28.9, "resistivity_times_mean_free_path_along_worst_axis_1e-16_ohm_m2": 55.9, "spin_polarisation_of_current_percent": 8}, "structure": {"cell": {"a": 18.811, "b": 4.237, "c": 8.666, "beta": 103.7}, "sites": [["La", "4i", 0.166, 0, 0.0939], ["La", "4i", 0.1702, 0, 0.5742], ["La", "4i", 0.4965, 0, 0.7593], ["Pt", "2a", 0, 0, 0], ["P", "4i", 0.3329, 0, 0.6655], ["Se", "2c", 0, 0, 0.5], ["Se", "4i", 0.3327, 0, 0.1676]], "relaxed_in": "r²SCAN+rVV10", "starting_structure": "a calculated one from the Alexandria database"}, "ground_state": {"method": "r²SCAN+rVV10", "program": "dft", "energy_above_hull_meV_per_atom": 42, "magnetic_order": "ferromagnetic", "kind_of_order_is_decided_in_this_method": false}, "notes_on_the_results": {"notes": ["The plasma frequency is 2.50 eV along b, 2.37 at 4° from c and 1.61 at 4° from the normal to the bc plane, with a root mean square of 2.19.", "The resistivity times λ is 28.9 × 10⁻¹⁶ Ω m² along b, 32.2 at 5° from c and 55.9 at 5° from the normal to the bc plane, with a harmonic mean of 35.9.", "The mean plasma frequency is 1.61 eV for the majority spin and 1.49 eV for the minority spin, which add in squares. In these sums the two spins have 0.26 and 0.26 states per eV and atom, with root-mean-square velocities of 3.27 and 3.04 × 10⁵ m/s. With one relaxation time, the current's spin polarisation is 8%, in favour of the majority spin.", "The remaining notes are on the crystal's structure and ground state.", "The magnetic order is undecided, since a rougher run with opposed spins, which are slight within the atomic spheres, ended near or below parallel spins and wasn't followed up. DFT often gives a metal weak moments that the real one lacks, so this one's may not be real."]}, "run_times": {"this_property": ["r²SCAN+rVV10 single point with band energies, 14 runs (12 atoms, 288 k-points, spin-polarised): from 41 s (bands at 69 k-points) to 2.4 min (bands at 739 k-points) on 16 vCPUs (AMD EPYC), summing to 20 min.", "BoltzTraP2, band interpolation and Boltzmann transport, 4 runs (12 atoms): from 3 s (10 bands, 69 irreducible k-points) to 8 s (9 bands, 1,352 irreducible k-points) on 4 vCPUs (Intel Xeon), summing to 17 s.", "BoltzTraP2, band interpolation and Boltzmann transport (12 atoms, 10 bands, 3,692 irreducible k-points): 38 s on 32 vCPUs (AMD EPYC).", "Together these used 5.6 vCPU-hours."]}}